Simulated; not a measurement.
{"material": "amorphous Nb₂O₅", "defect": "Co in place of Nb", "method": "These results are calculated by density functional theory, in the hybrid HSE06 unless a key names another functional. The film is modelled by 6 periodic cells, with no surface, which were chosen from 8 for a low energy and a wide gap. First the learned potential PET-MAD-S 1.6 quenched them from the melt at about 60 K/ps, with springs to keep hot anions from pairing. r²SCAN then aged each by keeping whichever of over 100 local disturbances lowered it, and r²SCAN+rVV10 relaxed it to zero stress. Plain r²SCAN then relaxed its atoms once more. Each site is a random Nb atom of a cell. The film only relaxes about the defect, and isn't melted or annealed with it, so an impurity that was there during growth may be bonded otherwise. Our plane-wave PAW DFT code relaxed each charge at fixed volume and spin, first in r²SCAN (500 eV) from distorted starts and from the neighbouring charges' structures, and then in HSE06 (450 eV) from the best of those, at Γ. Spin–orbit coupling and zero-point motion are left out. Charged cells have Kumagai and Oba's correction, and vertical levels that of Gake et al., both in our own code, with the film's dielectric constants from perturbation theory in r²SCAN, at Γ in one to three of its cells.", "known_error": "In our tests, mostly on vacancies, H and main-group guests in oxides and nitrides, a site's thermodynamic level in HSE06 moved by 0.05 eV in VASP at the same structures (root mean square), by 0.2 in a cell four times as large, and by 0.2 with 60% more starts, which moved a mean of six sites by 0.1. Most hardly moved, and a few by 1 eV or more. Those starts moved HSE06's vertical levels by 0.4 eV, and formation energies in both HSE06 and r²SCAN by 0.2, apart from two sites in Si₃N₄. Where we compared them, HSE06's gaps of such cells lay from about 1.5 eV under measured ones (SiO₂ and AlN) to about 1 over (Nb₂O₅), so whether a level near an edge is in a real film's gap isn't settled.", "check_against_measurements": "In HSE06, eleven vertical levels in amorphous oxides were 0.9 eV from measured absorption, photoemission and detrapping energies (root mean square), which misses our bar of 0.6, though an absorption also has the attraction that these leave out. The error in a change was 1.2 eV, against 2.1 for predicting none. HSE06's thermodynamic levels in two silicate glasses failed against redox potentials in melts: under 80% of pairs were in order, and changes were worse than predicting none. A melt compensates each charge and these cells don't, and the errors follow the defect's charge, by about 1 eV for each unit.", "warnings": ["Some of these results are doubtful; see the notes after them."], "definitions": "A level is the Fermi level at which two relaxed charges are equal in energy, whatever barrier lies between them. A vertical level keeps the atoms of its first charge, and has no attraction between electron and hole. Each method's edges are its own highest filled and lowest empty levels of the same cell with nothing added. They can be tail states, and they and the film's own traps can lie on the miscoordinated atoms that a fast quench leaves. U is the level at which a charge gains an electron less that at which it loses one. It is given only at sites where every carrier is on or beside the defect, and the spin on the Co changes in both steps with no bond between anions made or broken, so its mean needn't be the difference of the mean levels. A carrier counts as spread if under about half of it lies in a sphere of 15 atoms' volume. So small a cell can't hold a shallow, hydrogen-like state. A state with no unpaired electron is spin-restricted. Each method has its own state of each charge, which is the lowest that it found, except that one with a spread carrier has to be 0.7 eV lower to count, and one with a carrier trapped elsewhere 0.5 eV. Charges that weren't tried can be lower, as the film itself can trap further carriers. A bond is any contact within 0.45 Å of the covalent radii's sum that no third atom bridges at over 80°. Formation energies have the Fermi level at the method's own valence edge, and exchange atoms with fcc Co and bcc Nb. They leave out what the glass itself gained, where undoing the defect shows a gain. If the Co held all the change, its formal valence would be the charge plus 5. An atom's spin or share is that in its Voronoi cell.", "charges_tried": ["0", "−1", "−2", "−3", "−4"], "site": "1 of 6", "place_angstrom": [7.38, 2.85, 9.11], "bonds_of_the_Nb_that_was_there_in_r2scan": "O at 1.79, O at 1.87, O at 1.95, O at 1.96, O at 2.13 Å", "the_host_cells_atoms_by_number_of_bonds_in_r2scan": {"Nb": {"5": 5, "6": 20, "7": 5}, "O": {"2": 46, "3": 28, "4": 1}}, "structure_before_relaxing_made_from_the_r2scan_host": {"lattice_angstrom": [[11.512, -0.015, 0.574], [-0.01, 10.748, 0.64], [0.573, 0.649, 11.351]], "positions_angstrom": {"Nb1": [6.66, 9.51, 2.52], "Nb2": [5.42, 9.87, 7.7], "Nb3": [1.35, 2.4, 8.86], "Nb4": [9.35, 10.82, 0.12], "Nb5": [4.85, 7.41, 5.69], "Nb6": [8.28, 1.23, 5.79], "Nb7": [1.37, 9.52, 9.82], "Nb8": [2.93, 7.28, 12.13], "Nb9": [1.31, 6.14, 6.34], "Nb10": [6.07, 6.37, 10.17], "Nb11": [9.18, 4.32, 4.48], "Nb12": [0.21, 3.39, 5.44], "Nb13": [8.45, 7.42, 4.72], "Nb14": [11.64, 7.8, 3.93], "Nb15": [4.45, 2.54, 7.27], "Nb16": [4.84, 9.69, 11.32], "Nb17": [4.88, 6.33, 2.7], "Nb18": [8.22, 8.67, 9.58], "Nb19": [0.41, 5.66, 10.1], "Nb20": [8.89, 1.68, 2.22], "Nb21": [4.58, 11.41, 5.07], "Nb22": [0.83, 11.32, 3.8], "Nb23": [3.16, 1.67, 0.41], "Nb24": [9.33, 5.88, 8.01], "Nb25": [3.36, 6.82, 8.75], "Nb26": [10.09, 7.29, 0.98], "Nb27": [10.92, 9.35, 7.28], "Nb28": [5.66, 3.29, 1.01], "Nb29": [5.6, 3.68, 4.57], "O30": [0.55, 2.57, 7.08], "O31": [9.12, 7.92, 11.44], "O32": [4.17, 7.73, 4.01], "O33": [11.04, 6.0, 12.29], "O34": [8.21, 5.82, 3.73], "O35": [5.47, 10.42, 3.51], "O36": [7.19, 9.56, 8.24], "O37": [9.99, 12.15, 1.37], "O38": [10.49, 0.82, -1.7], "O39": [3.96, 7.71, 1.37], "O40": [9.75, 2.8, 5.75], "O41": [4.13, 2.53, 5.24], "O42": [11.93, 7.79, 10.79], "O43": [4.77, 5.55, 8.98], "O44": [2.79, 2.76, 10.28], "O45": [1.93, 0.61, 9.08], "O46": [2.37, 6.08, 10.71], "O47": [7.7, 6.59, 9.14], "O48": [9.35, 10.58, 6.9], "O49": [2.84, 3.19, 7.82], "O50": [5.41, 2.15, 3.33], "O51": [1.75, 4.51, 5.46], "O52": [2.94, 11.13, 4.53], "O53": [3.98, 11.17, 11.95], "O54": [4.82, 10.13, 9.47], "O55": [0.87, 9.41, 3.04], "O56": [3.27, 6.6, 6.67], "O57": [9.48, 3.37, 2.92], "O58": [10.19, 8.12, 5.31], "O59": [9.85, 7.58, 2.89], "O60": [4.17, 11.39, 7.31], "O61": [8.54, 4.27, 8.42], "O62": [0.89, 2.18, 4.26], "O63": [4.3, 7.54, 10.4], "O64": [8.35, 1.92, 10.3], "O65": [7.4, 3.32, 4.95], "O66": [10.93, 4.8, 4.67], "O67": [11.14, 9.9, 11.85], "O68": [8.16, 10.55, 1.92], "O69": [0.44, 10.28, 5.51], "O70": [10.45, 5.92, 9.6], "O71": [6.74, 7.34, 5.71], "O72": [7.89, 1.93, 7.56], "O73": [4.99, 5.6, 4.65], "O74": [9.43, 8.01, 8.16], "O75": [6.58, 8.27, 10.51], "O76": [-0.81, 0.88, 2.57], "O77": [0.7, 6.99, 1.65], "O78": [1.66, 5.92, 8.36], "O79": [6.46, 0.56, 5.78], "O80": [6.72, 4.38, 10.44], "O81": [8.93, 10.21, 10.26], "O82": [5.55, 2.26, 8.82], "O83": [5.95, 6.1, 12.02], "O84": [4.77, 9.42, 5.85], "O85": [6.32, 7.53, 2.49], "O86": [0.52, 3.81, 9.87], "O87": [3.72, 3.36, 1.14], "O88": [3.06, 5.69, 2.24], "O89": [11.55, 9.89, 8.91], "O90": [4.96, 7.95, 7.81], "O91": [5.75, 4.5, 2.75], "O92": [1.84, 1.26, 1.68], "O93": [11.93, 7.75, 7.34], "O94": [2.58, 9.11, 11.28], "O95": [8.25, 1.01, 3.88], "O96": [8.87, 5.9, 6.17], "O97": [5.19, 1.59, 0.39], "O98": [5.5, 3.93, 6.63], "O99": [2.48, 8.59, 8.67], "O100": [11.13, 5.18, 7.26], "O101": [6.44, 10.24, 12.13], "O102": [7.82, 9.0, 4.05], "O103": [1.27, 6.96, 4.52], "O104": [7.43, 2.61, 1.48], "Co105": [7.38, 2.85, 9.11]}}, "gap_in_hse06_ev": 4.23, "gap_in_r2scan_ev": 3.12, "levels": [{"charges": "0/−1", "above_valence_edge_in_hse06_ev": 2.07, "below_conduction_edge_in_hse06_ev": 2.16, "above_valence_edge_in_r2scan_ev": 0.8, "notes_on_hse06": ["Here the spin changes on the atoms beside the Co, and hardly on the Co itself."]}, {"charges": "−1/−2", "above_valence_edge_in_hse06_ev": 1.27, "below_conduction_edge_in_hse06_ev": 2.96, "above_valence_edge_in_r2scan_ev": 0.98, "notes_on_hse06": ["Here the spin changes on the atoms beside the Co, and hardly on the Co itself."]}, {"charges": "−2/−3", "above_valence_edge_in_hse06_ev": 2.39, "below_conduction_edge_in_hse06_ev": 1.84, "above_valence_edge_in_r2scan_ev": 1.94}, {"charges": "−3/−4", "above_valence_edge_in_hse06_ev": 4.14, "below_conduction_edge_in_hse06_ev": 0.09, "above_valence_edge_in_r2scan_ev": 3.32, "notes_on_hse06": ["Here a carrier lies mainly on the film's atoms beyond the defect's first neighbours at charge −4, in a trap that the film has anyway or that the defect made."]}, {"charges": "0/−2", "above_valence_edge_in_hse06_ev": 1.67, "below_conduction_edge_in_hse06_ev": 2.56, "above_valence_edge_in_r2scan_ev": 0.89}], "vertical_levels": [{"from_charge": "0", "to_charge": "−1", "above_valence_edge_in_hse06_ev": 3.4, "below_conduction_edge_in_hse06_ev": 0.83}, {"from_charge": "−1", "to_charge": "−2", "above_valence_edge_in_hse06_ev": 3.01, "below_conduction_edge_in_hse06_ev": 1.22}, {"from_charge": "−2", "to_charge": "−3", "above_valence_edge_in_hse06_ev": 3.37, "below_conduction_edge_in_hse06_ev": 0.86}, {"from_charge": "−3", "to_charge": "−2", "above_valence_edge_in_hse06_ev": 1.35, "below_conduction_edge_in_hse06_ev": 2.88}], "states_in_hse06": [{"charge": "0", "unpaired_electrons": 4, "carriers": "on or beside the defect", "lowest_of_the_charges_tried_at_fermi_levels": "below 1.67 eV", "formation_energy_in_r2scan_ev": 8.75, "bonds_of_the_added_Co": "O at 1.78, O at 1.83, O at 1.91, O at 2.04, O at 2.17 Å", "new_bonds_between_anions": ["O61–O80 at 1.38 Å"], "atoms_with_most_spin": [{"atom": "Co105", "spin": 3.17}, {"atom": "O64", "spin": 0.21, "from_the_added_atom_angstrom": 1.8, "bonds": "Co at 1.78, Nb at 1.82 Å"}, {"atom": "O82", "spin": 0.17, "from_the_added_atom_angstrom": 1.8, "bonds": "Co at 1.83, Nb at 1.83 Å"}, {"atom": "O80", "spin": 0.16, "from_the_added_atom_angstrom": 1.9, "bonds": "O at 1.38, Co at 1.91, Nb at 2.41 Å"}], "other_minima": [{"uncorrected_energy_over_this_in_hse06_ev": 1.35, "unpaired_electrons": 4}, {"uncorrected_energy_over_this_in_hse06_ev": 1.4, "unpaired_electrons": 2}, {"uncorrected_energy_over_this_in_hse06_ev": 1.5, "unpaired_electrons": 2}, {"uncorrected_energy_over_this_in_hse06_ev": 1.68, "unpaired_electrons": 2}], "unpaired_electrons_tried_in_either_method": [0, 2, 4], "starts": {"HSE06": 7, "r²SCAN": 17}, "largest_force_ev_per_angstrom": 0.053, "relaxed_positions_of_atoms_that_moved_over_0.15_angstrom": {"Nb4": [9.24, 10.97, 0.11], "Nb5": [4.91, 7.42, 5.84], "Nb6": [8.3, 1.33, 6.07], "Nb7": [1.28, 9.58, 9.94], "Nb10": [6.11, 6.3, 10.02], "Nb16": [4.88, 9.52, 11.25], "Nb17": [4.72, 6.45, 2.89], "Nb20": [8.87, 1.54, 2.38], "Nb23": [3.17, 1.52, 0.31], "Nb28": [5.61, 3.07, 1.41], "O32": [4.07, 7.73, 4.14], "O37": [9.99, 12.01, 1.48], "O45": [1.88, 0.63, 9.24], "O47": [7.71, 6.72, 9.02], "O48": [9.43, 10.65, 7.05], "O50": [5.57, 2.21, 3.35], "O53": [4.16, 11.14, 11.89], "O60": [4.06, 11.31, 7.21], "O61": [8.32, 4.51, 8.42], "O80": [7.28, 4.32, 9.3], "O82": [5.42, 1.93, 8.61], "O83": [6.22, 5.37, 11.57], "O84": [4.94, 9.43, 5.8], "O87": [3.75, 2.77, 1.66], "O88": [3.15, 5.56, 2.06], "O91": [5.62, 4.63, 2.78], "O92": [1.76, 1.07, 1.53], "O97": [5.19, 2.04, -0.16], "O102": [7.72, 8.89, 4.04], "O104": [7.35, 2.4, 1.52], "Co105": [6.98, 2.44, 9.42]}}, {"charge": "−1", "unpaired_electrons": 5, "carriers": "on or beside the defect", "formation_energy_in_r2scan_ev": 9.56, "correction_included_in_hse06_ev": 0.15, "bonds_of_the_added_Co": "O at 1.76, O at 1.90, O at 1.91, O at 1.94, O at 2.13 Å", "atoms_with_most_spin": [{"atom": "Co105", "spin": 3.19}, {"atom": "O72", "spin": 0.99, "from_the_added_atom_angstrom": 1.9, "bonds": "Co at 1.91, Nb at 2.06 Å"}, {"atom": "O64", "spin": 0.28, "from_the_added_atom_angstrom": 1.8, "bonds": "Co at 1.76, Nb at 1.85 Å"}, {"atom": "O82", "spin": 0.16, "from_the_added_atom_angstrom": 1.9, "bonds": "Nb at 1.83, Co at 1.90 Å"}], "other_minima": [{"uncorrected_energy_over_this_in_hse06_ev": 0.41, "unpaired_electrons": 3}, {"uncorrected_energy_over_this_in_hse06_ev": 0.87, "unpaired_electrons": 1}], "unpaired_electrons_tried_in_either_method": [1, 3, 5], "starts": {"HSE06": 3, "r²SCAN": 24}, "largest_force_ev_per_angstrom": 0.032, "relaxed_positions_of_atoms_that_moved_over_0.15_angstrom": {"Nb4": [9.18, 10.95, 0.03], "O79": [6.56, 0.6, 5.89]}}, {"charge": "−2", "unpaired_electrons": 4, "carriers": "on or beside the defect", "lowest_of_the_charges_tried_at_fermi_levels": "above 1.67 eV and below 2.39 eV", "formation_energy_in_r2scan_ev": 10.53, "correction_included_in_hse06_ev": 0.37, "bonds_of_the_added_Co": "O at 1.81, O at 1.86, O at 1.89, O at 1.95, O at 2.15 Å", "atoms_with_most_spin": [{"atom": "Co105", "spin": 3.21}, {"atom": "O82", "spin": 0.24, "from_the_added_atom_angstrom": 1.8, "bonds": "Co at 1.81, Nb at 1.87 Å"}, {"atom": "O64", "spin": 0.13, "from_the_added_atom_angstrom": 1.9, "bonds": "Nb at 1.77, Co at 1.86 Å"}, {"atom": "O61", "spin": 0.12, "from_the_added_atom_angstrom": 1.9, "bonds": "Nb at 1.77, Co at 1.89 Å"}], "other_minima": [{"uncorrected_energy_over_this_in_hse06_ev": 0.35, "unpaired_electrons": 2}], "unpaired_electrons_tried_in_either_method": [0, 2, 4], "starts": {"HSE06": 2, "r²SCAN": 18}, "largest_force_ev_per_angstrom": 0.019, "relaxed_positions_of_atoms_that_moved_over_0.15_angstrom": {"Nb4": [9.06, 11.09, 0.02], "Nb7": [1.28, 9.58, 9.93], "O64": [8.4, 2.13, 10.19], "O67": [11.31, 9.77, 11.83], "O68": [8.04, 10.62, 1.85], "O79": [6.52, 0.4, 5.69], "O82": [5.57, 2.41, 8.77], "O102": [7.87, 8.96, 3.92], "Co105": [7.27, 2.99, 8.98]}}, {"charge": "−3", "unpaired_electrons": 3, "carriers": "on or beside the defect", "lowest_of_the_charges_tried_at_fermi_levels": "above 2.39 eV and below 4.14 eV", "formation_energy_in_r2scan_ev": 12.47, "correction_included_in_hse06_ev": 0.68, "bonds_of_the_added_Co": "O at 1.96, O at 1.97, O at 1.97, O at 2.09, O at 2.12 Å", "atoms_with_most_spin": [{"atom": "Co105", "spin": 2.74}], "other_minima": [{"uncorrected_energy_over_this_in_hse06_ev": 0.82, "unpaired_electrons": 1}], "unpaired_electrons_tried_in_either_method": [1, 3], "starts": {"HSE06": 2, "r²SCAN": 14}, "largest_force_ev_per_angstrom": 0.018, "relaxed_positions_of_atoms_that_moved_over_0.15_angstrom": {"Nb3": [1.44, 2.25, 8.9], "Nb4": [9.16, 10.97, 0.17], "Nb7": [1.09, 9.8, 10.03], "Nb12": [0.19, 3.34, 5.59], "Nb25": [3.31, 7.07, 8.72], "O30": [0.41, 2.49, 7.24], "O33": [11.18, 5.91, 12.23], "O38": [10.94, 0.33, -1.32], "O44": [2.71, 2.64, 10.38], "O45": [2.25, 0.5, 8.83], "O59": [9.87, 7.42, 2.92], "O60": [4.38, 11.45, 7.29], "O62": [0.93, 2.12, 4.46], "O64": [8.74, 2.05, 10.09], "O67": [11.21, 9.73, 12.04], "O68": [8.06, 10.6, 1.82], "O72": [7.77, 1.83, 7.47], "O76": [-0.67, 1.03, 2.65], "O79": [6.56, 0.32, 5.61], "O92": [1.97, 1.22, 1.79], "O99": [2.39, 8.59, 8.8], "O102": [7.88, 8.94, 3.87], "Co105": [7.31, 3.01, 9.14]}}, {"charge": "−4", "unpaired_electrons": 2, "carriers": "some trapped elsewhere in the film", "lowest_of_the_charges_tried_at_fermi_levels": "above 4.14 eV", "formation_energy_in_r2scan_ev": 15.79, "correction_included_in_hse06_ev": 1.0, "bonds_of_the_added_Co": "O at 1.97, O at 1.97, O at 1.98, O at 2.08, O at 2.11 Å", "atoms_with_most_spin": [{"atom": "Co105", "spin": 2.74}, {"atom": "Nb7", "spin": -0.67, "from_the_added_atom_angstrom": 6.7, "bonds": "O at 1.97, O at 1.99, O at 2.08, O at 2.12, O at 2.12, O at 2.18, O at 2.32 Å"}], "other_minima": [{"uncorrected_energy_over_this_in_hse06_ev": 0.03, "unpaired_electrons": 4}, {"uncorrected_energy_over_this_in_hse06_ev": 0.07, "unpaired_electrons": 2}, {"uncorrected_energy_over_this_in_hse06_ev": 0.07, "unpaired_electrons": 4}], "unpaired_electrons_tried_in_either_method": [0, 2, 4], "starts": {"HSE06": 5, "r²SCAN": 20}, "largest_force_ev_per_angstrom": 0.045, "relaxed_positions_of_atoms_that_moved_over_0.15_angstrom": {"Nb3": [1.42, 2.24, 8.86], "Nb4": [9.18, 10.95, 0.16], "Nb7": [1.08, 9.78, 9.92], "Nb25": [3.32, 7.04, 8.73], "O30": [0.42, 2.52, 7.19], "O33": [11.17, 5.92, 12.22], "O38": [10.9, 0.39, -1.37], "O44": [2.69, 2.63, 10.37], "O45": [2.25, 0.54, 8.75], "O59": [9.86, 7.41, 2.92], "O60": [4.36, 11.45, 7.3], "O62": [0.93, 2.14, 4.41], "O64": [8.72, 2.02, 10.1], "O67": [11.12, 9.73, 12.02], "O68": [8.04, 10.59, 1.82], "O72": [7.76, 1.84, 7.47], "O76": [-0.7, 1.03, 2.64], "O79": [6.53, 0.34, 5.61], "O92": [1.96, 1.24, 1.78], "O102": [7.87, 8.95, 3.89], "Co105": [7.3, 2.99, 9.14]}}], "notes_on_the_results": {"warnings": ["A later check found that this learned potential's quench tends to leave Nb₂O₅ too open. We haven't tested how that affects the defects."]}}